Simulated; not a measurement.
{"what": "The passage of one Hf atom through monolayer GaSe with one Se vacancy in the upper face.", "series": ["Metals through monolayer GaSe with one Se vacancy in the upper face (the metal changes)", "Hf through openings in monolayer GaSe (the opening changes)", "Hf through sheets with one chalcogen vacancy in the upper face (the sheet changes)"], "method": "Plane-wave PAW DFT in our DFT code, with a smooth cutoff about 450 eV, Gaussian smearing of 0.01 eV, a dipole correction and a search for lower electronic states at each minimum and top. Structures, and every value that names no other method, are from r²SCAN+rVV10 on Γ alone, at its own lattice constant. The values of HSE06+rVV10, rev-vdW-DF2, RPBE are single points at those structures, and not their own minima or saddles. HSE06's rVV10 has our DFT code's own fitted damping. RPBE has no dispersion. Each value under energies includes the change that r²SCAN+rVV10 gave on a Γ-centred 3×3 k-mesh. The periodic cell is neutral, with one guest, and the sheet free-standing, with no substrate, metal film or field. Energies are static, with no zero-point or thermal terms, and with collinear spin and no spin–orbit coupling.", "search": "The learned potential PET-MAD-S 1.6 proposed the structures: it dropped the atom on up to ten spots of each face (or of one, where they're alike) and put it at 16 random places in the sheet, all within 2.8 Å of the defect's middle, and relaxed 13 ways through, of which 1 had its minima relaxed in DFT. The minima and tops given here were then relaxed in r²SCAN+rVV10, with every atom free and the cell fixed, the tops by a climbing elastic band. The atom was also dropped into the widest channel in r²SCAN+rVV10 itself. The path is the lowest over all those hops, which may be joined through copies by symmetry. Hops that looked far lower than the highest weren't climbed. No path was tried on which the atom stays behind in place of one of the sheet's, so a lower route may exist. The landings and the path were chosen on the coarser k-mesh. In choosing the deepest minimum, two more within 0.15 eV of the lowest were also compared on the finer one.", "lab_check": "The barriers are unchecked, as we found no measured one for a metal's passage through a known opening. Against related measurements, mostly on supported sheets or bulk crystals, r²SCAN+rVV10 missed two of our marks. Taking a top under the free atom's energy plus 0.3 eV as passable, it gave 4 of 5 reported outcomes (3 of them inferred with DFT's help), but not the only one that was blocked, Au at bilayer silica. For K on graphene it gave a binding 46% (0.46 eV) stronger, and a height just over 7% lower, than those on graphite, against marks of 25% and 7%. It met our marks on 6 bond lengths in graphene's holes (1.2% off on average; 4 are EXAFS fits of N-doped carbon powders) and on adatoms' sites and magnetism (5 of 6 right, but not Co's site).", "known_errors": "The search can miss a lower path or minimum. A second one, with other random starts and twice the effort, moved 5 of 58 random cases' barriers by over 0.1 eV: one down by 0.4 eV (53%), and four up by 8 to 14%. Another learned potential led DFT to a barrier over 0.1 eV lower in 2 of 27 (by 4 to 5%), and to such a deeper minimum in 1 of 28 (by 7% of its binding). Cells about twice as large moved 10 barriers by 0.05 eV on average (1.5% of their mean, but 45% of the smallest), and their binding energies by up to 7%, though the cases that depend most on the k-mesh weren't among them. In 4 cases VASP, on the same structures, differed by up to 0.02 eV in the barrier (at most 8%) and up to 0.13 eV in the binding energy (29% of that one).", "definitions": "A minimum counts if the guest has pulled none of the sheet's atoms from its place and lies within 3.6 Å of the defect's axis, or else only where no other was found. A landing is the lowest such one that an atom dropped from that side relaxed into, which can lie within the sheet, or at which the proposed paths stopped at over 2.9 Å from the middle on that side, if the way from there has the same top. A barrier is the path's top over that landing, so it leaves out the energy to get away again afterwards. The binding energy is the free atom's and the empty sheet's, less that of the deepest minimum that counts, which needn't lie on the path. A height is over the sheet's middle plane, as that lies about the atom. The solid metal is hcp Hf. An atom is out of its place if it has lost over half of its bonds or, except at a landing, if the guest has taken its site. Such exchanges weren't searched for, and can lie much deeper.", "empty_sheet": {"cell": "Ga32Se31", "unstrained_lattice_constant_A": 3.751, "faces_are_alike": false, "widest_straight_channel_radius_to_the_nuclei_A": 2.03, "cell_moment_muB": {"r²SCAN+rVV10": 0.0, "HSE06+rVV10": 0.0, "rev-vdW-DF2": 0.0, "RPBE": 0.0}, "highest_filled_and_lowest_empty_level_from_the_upper_vacuum_eV": {"r²SCAN+rVV10": [-5.81, -3.96], "HSE06+rVV10": [-6.02, -3.8]}, "about": "This is the lowest form that was found from starts near the plain cut. One whose atoms have hopped to other sites could be lower.", "largest_move_as_the_opening_relaxed_A": 0.32}, "free_atom_moment_muB": {"r²SCAN+rVV10": 2.0, "HSE06+rVV10": 2.0, "rev-vdW-DF2": 2.0, "RPBE": 2.0}, "outcome": "A trap lies on the path, out of which the atom has to climb about 3.0 eV in r²SCAN+rVV10, more than the barrier from above. On the way from below the atom meets a trap, out of which it has to climb about 1.5 eV in r²SCAN+rVV10, more than the barrier from that side. The highest hop stays outside the sheet, on one face, so the crossing itself is easier than the barrier. In r²SCAN+rVV10 the cell's moment is 0 μB at the upper landing and 2 at the top, so the barrier assumes that the spin changes freely on the way. In r²SCAN+rVV10 the opening holds the atom 3.9 eV more tightly than the perfect sheet does, so getting away costs more than passing.", "energies": {"barrier_from_above_eV": {"r²SCAN+rVV10": 2.27, "HSE06+rVV10": 2.34, "rev-vdW-DF2": 2.15, "RPBE": 2.16}, "barrier_from_below_eV": {"r²SCAN+rVV10": 0.06, "HSE06+rVV10": 0.08, "rev-vdW-DF2": 0.13, "RPBE": 0.17}, "binding_energy_eV": {"HSE06+rVV10": 5.02, "rev-vdW-DF2": 4.83}, "top_over_the_free_atom_eV": {"r²SCAN+rVV10": -2.57, "HSE06+rVV10": -2.46, "rev-vdW-DF2": -2.47, "RPBE": -1.76}, "top_over_the_deepest_minimum_eV": {"HSE06+rVV10": 2.56, "rev-vdW-DF2": 2.35, "RPBE": 2.17}, "top_over_the_solid_metal_eV": {"r²SCAN+rVV10": 4.12}, "deepest_minimum_over_an_adatom_on_the_perfect_sheet_eV": {"HSE06+rVV10": -4.06, "rev-vdW-DF2": -3.8, "RPBE": -3.46}, "top_over_an_adatom_on_the_perfect_sheet_eV": {"r²SCAN+rVV10": -1.53, "HSE06+rVV10": -1.5, "rev-vdW-DF2": -1.44, "RPBE": -1.29}}, "landing_from_above": {"height_A": 2.84, "nearest_neighbours_A": {"Ga": [2.6, 2.6, 2.87], "Se": [2.75, 2.75]}, "guest_hirshfeld_moment_muB": 0.0, "guest_bader_charge_e": 1.33, "largest_move_of_a_sheet_atom_A": 0.51, "cell_moment_muB": {"r²SCAN+rVV10": 0.0, "HSE06+rVV10": 0.0, "rev-vdW-DF2": 0.0, "RPBE": 0.0}, "highest_filled_and_lowest_empty_level_from_the_upper_vacuum_eV": {"r²SCAN+rVV10": [-5.13, -3.87], "HSE06+rVV10": [-5.37, -3.68]}}, "landing_from_below": {"nearest_neighbours_A": {"Se": [2.5, 2.64, 2.65]}, "guest_hirshfeld_moment_muB": 1.57, "guest_bader_charge_e": 1.21, "sheet_bonds_made": ["Ga–Ga from 3.21 to 2.53 Å", "Ga–Ga from 3.21 to 2.52 Å"], "largest_move_of_a_sheet_atom_A": 0.8, "cell_moment_muB": {"r²SCAN+rVV10": 2.0, "HSE06+rVV10": 2.0, "rev-vdW-DF2": 2.0, "RPBE": 2.0}, "highest_filled_and_lowest_empty_level_from_the_upper_vacuum_eV": {"r²SCAN+rVV10": [-4.77, -4.02], "HSE06+rVV10": [-5.07, -3.83]}}, "deepest_minimum": {"nearest_neighbours_A": {"Ga": [2.5, 2.5, 2.68, 2.68, 3.03, 3.11], "Se": [2.94, 3.07, 3.08]}, "guest_hirshfeld_moment_muB": 0.0, "guest_bader_charge_e": 1.4, "sheet_bonds_opened": ["Ga–Ga from 2.46 to 3.01 Å", "Ga–Ga from 2.46 to 3.00 Å"], "largest_move_of_a_sheet_atom_A": 0.94, "cell_moment_muB": {"r²SCAN+rVV10": 0.0, "HSE06+rVV10": 0.0, "rev-vdW-DF2": 0.0, "RPBE": 0.0}, "highest_filled_and_lowest_empty_level_from_the_upper_vacuum_eV": {"r²SCAN+rVV10": [-4.99, -3.74], "HSE06+rVV10": [-5.17, -3.65]}}, "top_of_the_path": {"height_A": -3.64, "nearest_neighbours_A": {"Se": [2.49, 2.58, 2.64]}, "guest_hirshfeld_moment_muB": 1.48, "guest_bader_charge_e": 1.24, "sheet_bonds_opened": ["Ga–Se from 2.50 to 3.26 Å"], "sheet_bonds_made": ["Ga–Ga from 3.21 to 2.53 Å", "Ga–Ga from 3.21 to 2.48 Å"], "largest_move_of_a_sheet_atom_A": 0.84, "cell_moment_muB": {"r²SCAN+rVV10": 2.0, "HSE06+rVV10": 2.0, "rev-vdW-DF2": 0.0, "RPBE": 2.0}, "highest_filled_and_lowest_empty_level_from_the_upper_vacuum_eV": {"r²SCAN+rVV10": [-4.59, -3.89], "HSE06+rVV10": [-4.83, -3.74]}, "energy_of_bending_the_sheet_alone_eV": 2.38}, "lower_minimum_with_an_atom_of_the_sheet_out_of_its_place": {"height_A": -1.43, "from_the_axis_A": 2.29, "nearest_neighbours_A": {"Se": [2.53, 2.53, 2.56], "Ga": [2.58, 2.94]}, "sheet_bonds_opened": ["Ga–Se from 2.46 to 4.87 Å", "Ga–Se from 2.46 to 4.87 Å"], "sheet_bonds_made": ["Ga–Ga from 4.21 to 2.43 Å", "Ga–Ga from 4.21 to 2.43 Å"]}, "path": {"about": "From above to below, in r²SCAN+rVV10, without the finer mesh. Energies count from the landing from above, and the images' include the smearing's entropy.", "steps": [{"minimum_eV": 0.0, "height_A": 2.84, "nearest_neighbours_A": {"Ga": [2.6, 2.6, 2.87], "Se": [2.75, 2.75]}}, {"hop": "climbed", "top_eV": 0.67, "images_height_A": [2.84, 2.91, 2.78, 1.92, 0.85, 0.41, 0.45, 0.47, 0.08], "images_eV": [0.0, 0.18, 0.67, 0.15, -0.4, -0.35, -0.29, -0.09, -0.08], "images_cell_moment_muB": [0.0, 0.0, 0.0, 0.0, 0.0, 0.0, 0.0, 0.0, 0.0], "its_dips_relaxed": [{"minimum_eV": -0.41, "height_A": 0.88, "nearest_neighbours_A": {"Se": [2.46, 2.75, 2.92], "Ga": [2.61, 2.64, 2.91, 3.11]}}]}, {"minimum_eV": -0.08, "height_A": 0.08, "nearest_neighbours_A": {"Se": [2.76, 2.76, 2.83, 2.83], "Ga": [2.76, 2.79, 2.8, 2.8, 2.85, 2.85]}}, {"hop": "climbed", "top_eV": 1.07, "images_height_A": [0.08, -0.17, 0.24, -0.5, -0.89, -1.04, -1.39, -2.23, -2.89], "images_eV": [-0.08, -0.14, -0.05, -0.04, 0.47, 0.35, 0.8, 1.07, 0.24], "images_cell_moment_muB": [0, 0, 0, 0, 0, 0, 0, 0, 0], "its_dips_relaxed": [{"minimum_eV": -0.14, "height_A": -0.19, "nearest_neighbours_A": {"Ga": [2.49, 2.63, 2.75, 2.81, 2.88, 2.95], "Se": [2.67, 2.85, 2.88]}}, {"minimum_eV": -0.82, "height_A": -0.19, "nearest_neighbours_A": {"Ga": [2.51, 2.63, 2.9, 2.96, 3.11], "Se": [2.61, 2.65, 2.75]}}]}, {"minimum_eV": 0.24, "height_A": -2.89, "nearest_neighbours_A": {"Se": [2.41, 2.72, 2.72], "Ga": [2.63, 2.63]}}, {"hop": "climbed", "top_eV": 2.22, "images_height_A": [-2.89, -2.9, -2.73, -2.76, -2.8, -2.97, -3.25, -3.64], "images_eV": [0.24, 0.25, 0.35, 0.5, 0.97, 1.3, 1.77, 2.22, 2.19], "images_cell_moment_muB": [0.0, 0.0, 0.0, 0.0, 0.0, 0.0, 0.0, 2.0, 2.0]}, {"minimum_eV": 2.19, "nearest_neighbours_A": {"Se": [2.5, 2.64, 2.65]}}]}, "structures": {"about": "Cartesian positions in Å, from r²SCAN+rVV10, of the guest and of 24 of the sheet's atoms about its way.", "cell": [[15.003, 0.0, 0.0], [-7.501, 12.993, 0.0], [0.0, 0.0, 19.0]], "empty": ["Ga -1.61 0.93 1.16", "Ga -1.81 1.04 -1.29", "Se 0.00 0.00 -2.59", "Ga -3.73 4.29 1.24", "Ga -3.75 4.32 -1.19", "Se -1.82 3.13 2.33", "Se -1.87 3.25 -2.37", "Ga 0.00 -1.85 1.16", "Ga 0.00 -2.09 -1.29", "Se 1.80 -3.14 2.33", "Se 1.88 -3.25 -2.37", "Ga 1.61 0.93 1.16", "Ga 1.81 1.04 -1.29", "Se 3.62 0.01 2.33", "Se 3.75 -0.01 -2.37", "Ga 0.00 4.33 1.22", "Ga 0.00 4.34 -1.21", "Se 1.82 3.13 2.33", "Se 1.87 3.25 -2.37", "Se -3.62 0.01 2.33", "Se -3.75 -0.01 -2.37", "Ga -3.75 -2.16 1.22", "Se -1.80 -3.14 2.33", "Se -1.88 -3.25 -2.37"], "landing_from_above": ["Hf 0.00 1.05 2.70", "Ga -1.85 0.87 0.89", "Ga -1.95 1.08 -1.50", "Se 0.00 -0.02 -2.51", "Ga -3.75 4.27 1.22", "Ga -3.72 4.32 -1.23", "Se -1.76 3.16 2.48", "Se -1.88 3.32 -2.49", "Ga 0.00 -1.59 1.60", "Ga 0.00 -2.00 -0.93", "Se 1.88 -3.19 2.41", "Se 1.81 -3.20 -2.21", "Ga 1.85 0.88 0.89", "Ga 1.95 1.08 -1.50", "Se 3.70 0.03 2.32", "Se 3.84 -0.07 -2.55", "Ga 0.00 4.34 1.23", "Ga 0.00 4.30 -1.23", "Se 1.76 3.16 2.48", "Se 1.88 3.32 -2.49", "Se -3.70 0.03 2.32", "Se -3.84 -0.07 -2.55", "Ga -3.75 -2.18 1.23", "Se -1.88 -3.19 2.41", "Se -1.81 -3.20 -2.21"], "landing_from_below": ["Hf -0.01 2.07 -3.91", "Ga -1.82 0.68 1.26", "Ga -2.02 1.09 -1.21", "Se 0.00 0.02 -2.50", "Ga -3.70 4.24 1.23", "Ga -3.85 4.40 -1.21", "Se -1.85 3.01 2.30", "Se -1.81 3.33 -2.44", "Ga 0.01 -1.06 1.24", "Ga 0.00 -2.21 -0.93", "Se 1.81 -3.12 2.32", "Se 1.83 -3.20 -2.24", "Ga 1.83 0.69 1.25", "Ga 2.02 1.09 -1.22", "Se 3.87 -0.02 2.41", "Se 3.80 -0.04 -2.51", "Ga 0.00 4.22 1.29", "Ga 0.00 4.44 -1.13", "Se 1.85 3.01 2.30", "Se 1.81 3.34 -2.45", "Se -3.86 -0.03 2.41", "Se -3.79 -0.04 -2.51", "Ga -3.76 -2.20 1.27", "Se -1.82 -3.13 2.32", "Se -1.83 -3.20 -2.24"], "deepest_minimum": ["Hf -1.17 -0.67 0.58", "Ga -1.37 1.43 1.92", "Ga -1.96 1.33 -1.03", "Se -0.13 -0.07 -2.11", "Ga -3.79 4.30 1.24", "Ga -3.77 4.32 -1.20", "Se -1.88 3.59 2.65", "Se -1.90 3.30 -2.40", "Ga 0.55 -1.91 1.91", "Ga 0.16 -2.36 -1.03", "Se 2.17 -3.43 2.65", "Se 1.91 -3.29 -2.40", "Ga 1.43 0.83 0.99", "Ga 1.96 1.13 -1.33", "Se 3.56 -0.01 2.27", "Se 3.78 -0.09 -2.52", "Ga 0.01 4.40 1.22", "Ga 0.00 4.36 -1.23", "Se 1.77 3.09 2.27", "Se 1.81 3.31 -2.51", "Se -3.70 -0.03 2.20", "Se -3.73 0.06 -2.34", "Ga -3.82 -2.20 1.14", "Se -1.87 -3.19 2.21", "Se -1.81 -3.26 -2.35"], "top_of_the_path": ["Hf -0.22 2.16 -3.67", "Ga -1.72 0.58 1.35", "Ga -1.88 0.96 -1.15", "Se 0.19 -0.05 -2.61", "Ga -3.78 4.31 1.29", "Ga -3.96 4.53 -1.13", "Se -1.89 3.01 2.24", "Se -2.01 3.31 -2.23", "Ga 0.22 -1.05 1.25", "Ga -0.02 -2.17 -0.93", "Se 1.74 -3.00 2.31", "Se 1.81 -3.16 -2.26", "Ga 1.92 0.74 1.11", "Ga 2.15 1.10 -1.32", "Se 3.89 0.01 2.37", "Se 3.91 -0.05 -2.57", "Ga -0.03 4.18 1.25", "Ga 0.02 4.41 -1.16", "Se 1.83 2.99 2.24", "Se 1.84 3.35 -2.52", "Se -3.82 -0.08 2.43", "Se -3.73 -0.05 -2.44", "Ga -3.78 -2.27 1.30", "Se -1.91 -3.25 2.38", "Se -1.84 -3.21 -2.22"]}, "run_times": ["relaxation with r²SCAN+rVV10 in our DFT code (4 atoms): 10 s on 8 vCPUs (AMD EPYC).", "starting structures, relaxed by the learned potential PET-MAD-S 1.6 (63 atoms): 33 s on 4 vCPUs (AMD EPYC).", "r²SCAN+rVV10 relaxations in our DFT code, with searches for lower electronic states, 28 runs (63 to 64 atoms): 45 to 2,790 s each on 16 vCPUs (AMD EPYC, AMD EPYC 9755, Intel Xeon, Intel Xeon 6975P-C).", "a search for resting places and paths, by the learned potential PET-MAD-S 1.6 (64 atoms): 2,268 s on 8 vCPUs (Intel Xeon).", "r²SCAN+rVV10 climbing elastic band in our DFT code, with a search for lower electronic states at its top, 4 runs (64 atoms): 821 to 3,536 s each on 16 vCPUs (AMD EPYC, Intel Xeon).", "single points in our DFT code, with searches for lower electronic states, by r²SCAN+rVV10, rev-vdW-DF2, RPBE, 8 runs (1 to 64 atoms): 75 to 1,508 s each on 16 vCPUs (AMD EPYC, AMD EPYC 9755, Intel Xeon).", "HSE06+rVV10 single point in our DFT code, started from r²SCAN+rVV10's, with searches for lower electronic states, 4 runs (64 atoms): 30 to 56 s each on one H100.", "single points in our DFT code, with searches for lower electronic states, by r²SCAN+rVV10 (63 atoms): 116 s on 16 vCPUs (Intel Xeon).", "HSE06+rVV10 single point in our DFT code, started from r²SCAN+rVV10's, with searches for lower electronic states, 2 runs (1 to 63 atoms): 18 to 31 s each on one H200.", "r²SCAN+rVV10 relaxation of the solid metal in our DFT code (2 atoms): 29 s on 8 vCPUs (AMD EPYC)."]}